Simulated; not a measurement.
{"film": "NiSi", "face": "NiSi(010)", "precursor": "Ni(acac)2", "co_reactants": ["SiH3N(CH3)2"], "abbreviations": {"Hacac": "acetylacetone (enol), C5H8O2", "acac": "acetylacetonate, C5H7O2"}, "about": "A calculated cycle of thermal atomic layer deposition (ALD), in growth on one face of the film itself, so it says nothing of nucleation on another material. Its values are calculated, and use a measurement only where they say so. The precursor and the process may never have been tried, and volatility wasn't calculated. * marks an adsorbed species, (g) a gas and (s) a solid. Formulas show which atoms are joined, and no multiple bonds.", "caveat": "In rev-vdW-DF2's tests of this slab with Cl, CO and an adatom, a finer k-mesh than the energies' moved an energy of adsorption by up to 0.01 eV (0.9%), a wider cell (where the site was the same) by 0.05 eV (3.9%), and more held layers by 0.03 eV (2.3%), where the percentages are of those energies' mean size. Large adsorbates in the wide cell also shift the top atoms sideways, by up to 0.5 Å, which those tests don't cover. ", "series": ["Thermal ALD on NiSi(010) with SiH3N(CH3)2, in which the metal's precursor changes", "Thermal ALD on NiSi(010) from Ni(acac)2, in which the co-reactant changes", "Thermal ALD from Ni(acac)2 and SiH3N(CH3)2, in which the film or its face changes"], "conditions": "Ni(acac)2 at 10 Pa for 2 s, then SiH3N(CH3)2 at 100 Pa for 10 s, each followed by 5 s in vacuum.", "method": {"slab": "The slab was cut from the crystal at rev-vdW-DF2's lattice (a = 5.156, b = 3.364, c = 5.600 Å), and is 6.7 Å thick, with its lowest 40% of atoms held and Ni and Si outermost. In rev-vdW-DF2 its surface energy is 16% above that of the lowest face that was tried, (111), at chemical potentials midway between those of the film's equilibria with its two neighbouring solids.", "dft": "Plane-wave PAW DFT in our DFT code. Each adsorbed fragment and each step was calculated alone on a slab about 11 to 14 Å wide. Learned potentials proposed poses and paths, and rev-vdW-DF2 gave the structures and the adsorbates' harmonic vibrations. r²SCAN+rVV10, optB88-vdW and RPBE are single points on those. optB88-vdW is close kin to rev-vdW-DF2, so their agreement shows little. RPBE has no dispersion, and can leave a molecule unbound on those structures, which acts as a false barrier to its landing, so its kinetics means little for bulky precursors.", "network": "The steps were listed by rule: the loss of each ligand, the scissions of small fragments, chosen transfers of H and of ligands, and the ways to volatile products. A step outside that list may be faster. A metal complex or silane that any of our cycles doses is taken only in the pose in which it lands, even where a step makes it on the face. Some have a form that is lower by 0.2 to about 2 eV, so such a step can be far too slow. A larger ligand breaks down only by the one or two routes that a rough search with the learned potential PET-MAD found easiest, and takes H in one order. That choice matters: for one Ru precursor, adding other cycles' carbon fragments cut the growth 7 to 600 times, and the precursor's own deposition thousands of times.", "rates": "Harmonic transition-state theory, on the adsorbates' own modes less a saddle's lowest, with those under 50 cm⁻¹ raised to that, and ideal gases with their full entropy. There's no tunnelling, and equivalent paths count once. Diffusion and a molecule's landing in its adsorbed state are assumed to have no barrier. An atom joins or leaves a solid, with no barrier, as a bare adatom. On a flat face a lone one usually lies well above the solid, so the last ligand may leave more easily at a real step or island. A metal atom can also do so with one of the face's O, as at a kink, and in a further run with one halogen. Either can give etching, which may or may not be real. Where DFT's layers of a compound film's own elements, or of Al or Zn, gather into islands, atoms also pass straight between those and the solids, which can speed etching as well as growth, though a step's values are a lone adatom's. Other atoms first have to leave theirs.", "simulation": "Our own mean-field rate equations, with 15 sites a nm² and nothing fitted to measurements, ran from the clean face for up to 100 cycles. Residues can go on building up for thousands, so even a growth that isn't marked as still changing may later fall, or stop. By-products never return, one with a metal, Si or B but no C or H leaves no faster than its vapour pressure in that functional allows (where it isn't also a reactant, and the calculated solids and 100 Pa of O2 can make it up; RPBE's is often many powers of ten above the others', and can give false etching), and the face keeps its structure. In a cycle, residues stay on top and block the face, and a solid that their chemical potentials favour is only noted. The precursor was also run by itself, on the steps that all its cycles on this face share, and once more with its metal's carbides, nitrides, oxides and phosphides free to grow and one atomic layer of the film within reach. Any carbon of its own can also become graphite, with no barrier, in a third such run, and in no other. In those three its own O, and its N except on a nitride, are crowded as its other fragments are. No other solid has a surface of its own, so the model can miss the growth of an oxide that ends a real window. The cycles ended sooner only where they repeated exactly, or were very slow to integrate. Any others are marked as still changing if their deposit varied by over 5% plus 0.005 atoms a nm² in the last 30, unless they swing. A swing's mean can depend on the time steps. The metal and each calculated compound of the film's two elements can grow, with no barrier to nucleation or to mixing, though a bare metal atom reaches a compound only through its pure solid, and one atomic layer of the earlier film can react in each cycle, or in the whole of a reactant's run by itself. Many windows rest on that depth. Si or B that nothing takes up stays adsorbed, so its dose limits itself by assumption. Bare foreign adatoms that are under 1e-20 a site name no solid, unless the face also holds islands of them, or bare carbon chains.", "crowding": "A fragment's binding weakens as in DFT's layers of it, or of one with the same two or more atoms other than H, and steeply beyond the densest, which a small cell can make too sharp for a large ligand. Any other, and NH3, is raised by the layer's spreading pressure times its van der Waals footprint, and if it's volatile by at most its binding. Any attraction in DFT's layers is left out, unless single atoms gather into islands. A gas with a calculated vapour pressure counts as volatile above 1e-4 Pa, a sharp switch that can itself start or stop the growth. Only this cycle's own layers lend their curves, so another cycle on this face may crowd the same fragment differently. A molecule that may lie on top of the layer takes almost no room, so one that evaporates slowly can pile up past a layer. A metal complex's saddle is raised as its reactants are, and any other by the mean of its two sides. There are no hydrogen bonds between unlike species, so NH3 and H2O are hindered too much. In 5678 of our rev-vdW-DF2 calculations of a fragment or a saddle in a layer of another, made after this rule was chosen, the mean rise was 0.52 eV, and 0.80 eV by this rule, whose mean error was 0.50 eV (77% of the rises' mean size). 40% of those layers were of O, CO, Cl or F, and 75% on pure metals. A full layer can jam, since a step's products need their whole size in it, which can give a false lack of growth. Growth can be very sensitive to those sizes: making one residue 7% smaller cut one cycle's a hundredfold, and giving fragments that differ only in H their own sizes, in place of one, moved some onsets by over 200 K, in several functionals alike. The model also assumes that H crowds only H, that bare metal atoms crowd only each other, that a co-reactant's own O, N, halogen, Si, B, Al or Zn species crowd only each other (but for O beside a halide or oxide precursor), and that all the rest crowd each other. In DFT's layers those groups do crowd each other. The assumption stands in for a real layer's defects and for reactions on top of it, so the groups' amounts can add up to more than a real face holds. One further run has a single group. Where a layer was calculated in two cells, and its lone fragment binds more strongly in the wider one than in the narrower, that gain is left out, as is any smaller repulsion."}, "checks_against_measurements": ["This model missed our pass mark against published processes (70% of each outcome right, and temperatures within 50 K, better than guessing their median and 75% in order). So did an earlier version, whose cases guided its changes. It ran at its own doses, on flat faces, and is fitted to no case, but wasn't built blind to any. Growth counted, self-limited or not, at any temperature that the paper tried, unless one foreign solid stayed favoured. The figures are rev-vdW-DF2's. Its new cases are too few for a pass. Of 6 processes that grew the metal, it grew it in 3, but all of those are just old cases with one more dose. In 6 that grew an oxide or a nitride, it grew no metal, but nothing else either. For 7 precursors, its temperatures of decomposition were a mean 219 K from the published ones (42% of the absolute temperature; +162 K with its sign), or 120 K (23%; +40 K) if their carbon can become graphite, against 85 K for guessing their median. Many of the published ones are only upper bounds, and one is disputed. On the old cases, which are no test of the changes, it grew the metal in 19 of the 24 that did (RPBE in 4, and rev-vdW-DF2 in 2 if every adsorbate crowds every other), and wrongly in 3 of the 11 that didn't. It was off by 78 K (16%; +58 K) in 18 lowest reported temperatures of growth, against 47 K for guessing, and by 267 K (50%; +255 K) in 8 of decomposition, or 126 K (24%; +37 K) with graphite, against 86 K. Temperatures outside 50 to 650 °C count as those ends, and without graphite 9 of the 15 precursors didn't decompose below 650 °C. Most of the processes that grew the metal burn the ligands of Ru, Rh or Ir, and none confirms the model's growth from a chloride, or of a silicide or an aluminide.", "The model also missed our pass mark on published processes for Co, Cu, Ni, Pt, W and four nitrides, with no silicide or aluminide among them. They were listed beforehand, but the model was then changed after runs on closely related cycles, and a few weren't calculated. In rev-vdW-DF2 it grew the metal in 13 of 15 that did (7 if every adsorbate crowds every other, and 4 in RPBE), though two of those were only a Cu precursor's own decomposition. The count stayed at 13 until more of nitrogen's steps were added, which made it 14, but that came after these results had been seen, so the gain is no test. It grew the metal in just 2 of 12 more that had been set aside as poorer tests. It grew a conducting nitride in 2 of 10 that did, and only from 450 °C. Of 28 that gave an oxide, another nitride or nothing, it wrongly grew the conductor in 11 (4 with that crowding), and nothing in 14. With O₂ or O₃ as the only co-reactant, all 12 processes of Co, Cu, Ni and W really gave oxides, but it gave the metal in 7. It was off by a mean 122 K (23% of the absolute temperature; +89 K with its sign) in 11 lowest reported temperatures of growth, most of all on the nitrides, against 79 K for guessing their median. In 11 temperatures of decomposition, many only bounds and none on Cu or Ni, it was off by 264 K (51%; +264 K), or 135 K (26%; +84 K) with graphite, against 66 K. Those figures count as 650 °C the 2 that didn't grow below that, and the 7 that didn't decompose (1 with graphite).", "Against the tabulated enthalpies of 26 whole reactions of 12 precursors (halides, carbonyls and RuO₄), for each molecule of precursor, the mean absolute error was 1.57 eV (47% of the mean size) in rev-vdW-DF2, 1.59 (47%) in r²SCAN+rVV10, 1.94 (57%) in optB88-vdW and 1.76 (52%) in RPBE. Every one was too far uphill in every method, so the methods' spread doesn't show this error. VASP repeated three of them in all but RPBE, and was a further 0.05 to 0.36 eV uphill (2% to 13% of the error). In rev-vdW-DF2, 93 differences between them of over 0.3 eV (5.1 on average) were 15% off, and 95% had the right sign. So rev-vdW-DF2 missed our pass mark (0.5 eV and 15%). For 3 that burn two precursors' ligands, the mean absolute error was 5.53 eV (8.9% of the mean size) in rev-vdW-DF2, 4.46 (7.1%) in r²SCAN+rVV10, 5.67 (9.1%) in optB88-vdW and 4.88 (7.8%) in RPBE. So rev-vdW-DF2 missed our pass mark (the same).", "Against 15 barriers of small molecules on Ru, Rh, Ir and NiAl, derived from measurements (three are those of functionals that match molecular beams, one of them RPBE), the mean absolute error was 0.41 eV (46% of the mean size) in rev-vdW-DF2, 0.50 (55%) in r²SCAN+rVV10, 0.35 (39%) in optB88-vdW and 0.16 (18%) in RPBE. On average rev-vdW-DF2 put the 7 from the gas 0.56 eV (77%) too low, the 5 splittings on the surface 0.29 eV (31%) too low and the 3 recombinations 0.28 eV (22%) too high. In rev-vdW-DF2, 29 differences between them of over 0.2 eV (0.87 on average) were 58% off, and 86% had the right sign. So rev-vdW-DF2 missed our pass mark (0.2 eV and 25%, with differences under 50% off and 85% right in sign). RPBE met it. Trends between faces are barely tested. No measured case had a halogen, a precursor or a large ligand, or was on Mo or a silicide.", "Against 9 binding energies of H, O and small molecules on Ru, Rh and Ir, derived from measurements, the mean absolute error was 0.33 eV (29% of the mean size) in rev-vdW-DF2, 0.49 (43%) in r²SCAN+rVV10, 0.33 (29%) in optB88-vdW and 0.29 (25%) in RPBE. In rev-vdW-DF2, all of them were too strong. RPBE's error is mostly that of NH₃ and two alkanes, which it binds too weakly or not at all. In rev-vdW-DF2, 7 differences between them of over 0.2 eV (0.61 on average) were 25% off, and 100% had the right sign. So rev-vdW-DF2 missed our pass mark (0.2 eV and 25%, with differences under 50% off and 85% right in sign). Trends between faces are barely tested. No measured case had a halogen, a precursor or a large ligand, or was on Mo or a compound."], "this_network": {"fragments": 92, "steps": {"with a saddle": 138, "with no saddle on their lowest proposed path": 2, "with an estimated top": 3}, "layers": 21}, "how_steps_are_given": "Each functional's list is the reaction energy and the barrier (electronic, in eV), and log10 of the rate constant per second at 200, 300 and 400 °C. All are for the bare face, and count from reactants that lie apart, so crowding changes them. A rate is the constant times each reactant's coverage, and a landing's is for one site at its dose's pressure. The bonds and the prefactor are rev-vdW-DF2's, and the prefactor goes with the electronic barrier at 300 °C. The lists of fastest steps rank only scissions, chosen transfers and desorption, and not additions or most other reverse steps, which may be faster.", "cycle": {"simulation": "rev-vdW-DF2's at 400 °C", "outcome": "no growth of NiSi, with solid SiO2 favoured", "route": "A closed route for one unit of film, which doesn't run at any useful rate. It's pieced together from the commonest steps in any of that simulation's cycles, with a preference for taking up a co-reactant and for ordinary by-products.", "net": {"reaction": "Ni(acac)2(g) + SiH3N(CH3)2(g) → NiSi(s) + 2 Hacac(g) + CH3NCH2(g) + H2(g)", "electronic energy, and free energy at 200, 300 and 400 °C with each gas at 1 bar, in eV": {"rev-vdW-DF2": [-0.28, -1.8, -2.09, -2.38], "r²SCAN+rVV10": [0.12, -1.4, -1.69, -1.98], "optB88-vdW": [0.1, -1.42, -1.71, -2.0], "RPBE": [-0.37, -1.9, -2.19, -2.47]}, "agreement": "The functionals agree on the sign at 300 °C, where they differ by up to 0.50 eV, or 26% of its mean size.", "by_other_methods": {"about": "Enthalpy at 298 K, partly from measurement. The gases and the solid's free atoms are in each method, in Gaussians, with rev-vdW-DF2's vibrations. The atoms condense by their elements' measured enthalpies of sublimation (CRC Handbook, 2000), and a compound forms from its elements in rev-vdW-DF2. It has no spin–orbit coupling, whose lowering of a heavy atom would put deposition further downhill. No rate or simulation uses it. Against the tabulated enthalpies of 12 reductions of gaseous halides and oxides by H₂, the mean absolute error was 0.46 eV (20% of the mean size) in ωB97M-V, 0.55 (23%) in ωB97M(2) and 0.35 (15%) in CCSD(T). So ωB97M-V missed our pass mark (0.5 eV and 15%). On the 26 reactions by which the slabs' methods were checked, the mean absolute error was 0.72 eV (21% of the mean size) in ωB97M-V, 0.85 (25%) in ωB97M(2) and 0.32 (9.4%) in CCSD(T). On the 3 that burn ligands, the mean absolute error was 1.68 eV (2.7% of the mean size) in ωB97M-V, 1.68 (2.7%) in ωB97M(2) and 0.32 (2.1%) in CCSD(T) (on the 1 that gave a value). No scored case had Rh or Ir. The double hybrid ωB97M(2) can break down on Ni and Co complexes: it gives 4.0 eV for Ni(CO)4 → Ni + 4 CO, over twice CCSD(T)'s 1.9. No scored case had Co.", "enthalpy_at_25_°C_eV": {"CCSD(T)": -0.06, "ωB97M-V": -0.37, "ωB97M(2)": 0.3}}}, "doses": [{"dose": "Ni(acac)2", "sum": "Ni(acac)2(g) + 3 Si* → NiSi(s) + 2 SiOC(CH3)(CHC(CH3)(O))*", "steps": [{"step": "Ni(acac)2(g) → Ni(acac)2*", "rev-vdW-DF2": [-3.76, 0.0, 3.7, 3.7, 3.6], "r²SCAN+rVV10": [-4.14, 0.0, 3.7, 3.7, 3.6], "optB88-vdW": [-3.74, 0.0, 3.7, 3.7, 3.6], "RPBE": [-1.7, 0.0, 3.7, 3.7, 3.6]}, {"step": "Ni(acac)2* → Ni(acac)* + acac*", "note": "Its top isn't a converged saddle, but is held where a learned potential's was.", "rev-vdW-DF2": [-1.42, 0.16, 10.4, 10.7, 10.9], "r²SCAN+rVV10": [-1.78, 0.14, 10.6, 10.9, 11.1], "optB88-vdW": [-1.31, 0.14, 10.6, 10.9, 11.1], "RPBE": [8.6, 9.2, 9.7], "log10_prefactor": 12.2}, {"step": "Ni(acac)* → Ni* + acac*", "note": "Its lowest proposed path had no saddle. Any further barrier is the height of a pose on that path over the lowest one.", "rev-vdW-DF2": [-1.33, 0.68, 6.9, 8.2, 9.2], "r²SCAN+rVV10": [-1.51, 0.69, 6.8, 8.2, 9.1], "optB88-vdW": [-1.33, 0.67, 6.9, 8.3, 9.2], "RPBE": [-1.31, 0.57, 8.0, 9.2, 10.0], "log10_prefactor": 14.2}, {"step": "Ni* → Ni(s)", "reaction_energy_eV": {"rev-vdW-DF2": 0.43, "optB88-vdW": 0.39, "RPBE": 0.47}}, {"step": "3/2 Ni(s) + Si* → 1/2 Ni3Si2(s)", "times": "2/3", "reaction_energy_eV": {"rev-vdW-DF2": -0.99, "r²SCAN+rVV10": -0.96, "optB88-vdW": -0.93, "RPBE": -0.96}}, {"step": "Ni3Si2(s) + Si* → 3 NiSi(s)", "times": "1/3", "reaction_energy_eV": {"rev-vdW-DF2": -0.16, "r²SCAN+rVV10": -0.03, "optB88-vdW": -0.23, "RPBE": -0.08}}, {"step": "SiHOC(CH3)(CHC(CH3)(O))* → SiOC(CH3)(CHC(CH3)(O))* + H*", "times": "2", "rev-vdW-DF2": [-0.24, 0.38, 9.6, 10.3, 10.8], "r²SCAN+rVV10": [-0.28, 0.51, 8.3, 9.2, 9.8], "optB88-vdW": [-0.22, 0.44, 9.0, 9.8, 10.3], "RPBE": [-0.41, 0.23, 11.3, 11.7, 11.9], "bonds_at_the_saddle": "Si–H 2.48 Å", "log10_prefactor": 13.7}, {"step": "Si* + H* → SiH*", "times": "2", "rev-vdW-DF2": [0.1, 0.22, 10.6, 11.0, 11.2], "r²SCAN+rVV10": [0.2, 0.3, 9.8, 10.3, 10.7], "optB88-vdW": [0.05, 0.21, 10.7, 11.1, 11.3], "RPBE": [0.04, 0.26, 10.2, 10.6, 10.9], "bonds_at_the_saddle": "Si–H 1.96 Å", "log10_prefactor": 12.9}, {"step": "acac* + SiH* → SiHOC(CH3)(CHC(CH3)(O))*", "times": "2", "rev-vdW-DF2": [0.66, 0.71, 5.4, 6.7, 7.7], "r²SCAN+rVV10": [0.78, 0.86, 3.9, 5.5, 6.6], "optB88-vdW": [0.57, 0.63, 6.3, 7.4, 8.3], "RPBE": [0.67, 0.74, 5.1, 6.5, 7.5], "bonds_at_the_saddle": "O–Si 2.32 Å", "log10_prefactor": 13.0}]}, {"dose": "SiH3N(CH3)2", "sum": "2 SiOC(CH3)(CHC(CH3)(O))* + SiH3N(CH3)2(g) → 2 Hacac(g) + CH3NCH2(g) + H2(g) + 3 Si*", "steps": [{"step": "SiH3N(CH3)2(g) → SiH3N(CH3)2*", "rev-vdW-DF2": [-1.71, 0.0, 5.0, 4.9, 4.9], "r²SCAN+rVV10": [-2.05, 0.0, 5.0, 4.9, 4.9], "optB88-vdW": [-1.55, 0.0, 5.0, 4.9, 4.9], "RPBE": [-0.4, 0.0, 2.9, 2.3, 1.9]}, {"step": "SiH3N(CH3)2* → SiH2N(CH3)2* + H*", "rev-vdW-DF2": [-0.72, 0.03, 13.0, 13.1, 13.1], "r²SCAN+rVV10": [-0.83, 0.04, 13.0, 13.0, 13.1], "optB88-vdW": [-0.73, 0.04, 13.0, 13.0, 13.1], "RPBE": [-0.72, 0.08, 12.6, 12.7, 12.8], "bonds_at_the_saddle": "Si–H 2.42 Å", "log10_prefactor": 13.3}, {"step": "SiH2N(CH3)2* → SiHN(CH3)2* + H*", "rev-vdW-DF2": [-0.42, 0.18, 11.9, 12.2, 12.4], "r²SCAN+rVV10": [-0.53, 0.17, 12.1, 12.3, 12.5], "optB88-vdW": [0.18, 11.9, 12.2, 12.4], "RPBE": [-0.43, 0.2, 11.8, 12.1, 12.3], "bonds_at_the_saddle": "Si–H 2.54 Å", "log10_prefactor": 13.8}, {"step": "SiHN(CH3)2* → SiN(CH3)2* + H*", "rev-vdW-DF2": [-0.02, 0.76, 7.3, 8.7, 9.7], "r²SCAN+rVV10": [-0.06, 0.92, 5.6, 7.3, 8.5], "optB88-vdW": [0.01, 0.79, 7.0, 8.5, 9.5], "RPBE": [0.03, 0.35, 11.7, 12.3, 12.7], "bonds_at_the_saddle": "Si–H 2.48 Å", "log10_prefactor": 15.4}, {"step": "SiN(CH3)2* → N(CH3)2* + Si*", "rev-vdW-DF2": [0.08, 0.25, 11.0, 11.4, 11.7], "r²SCAN+rVV10": [0.04, 0.28, 10.7, 11.2, 11.5], "optB88-vdW": [0.11, 0.25, 10.9, 11.4, 11.7], "RPBE": [0.09, 0.14, 12.1, 12.4, 12.5], "bonds_at_the_saddle": "N–Si 2.67 Å", "log10_prefactor": 13.6}, {"step": "N(CH3)2* → CH3NCH2* + H*", "rev-vdW-DF2": [0.71, 6.6, 7.8, 8.6], "r²SCAN+rVV10": [-0.68, 0.68, 7.0, 8.1, 8.8], "optB88-vdW": [-0.45, 0.71, 6.6, 7.8, 8.6], "RPBE": [-0.48, 0.66, 7.2, 8.2, 9.0], "bonds_at_the_saddle": "C–H 1.93 Å", "log10_prefactor": 14.1}, {"step": "CH3NCH2* → CH3NCH2(g)", "rev-vdW-DF2": [2.44, 2.44, -7.0, -2.6, 0.4], "r²SCAN+rVV10": [2.83, 2.83, -11.1, -6.0, -2.5], "optB88-vdW": [2.42, 2.42, -6.7, -2.4, 0.6], "RPBE": [1.5, 1.5, 3.1, 5.6, 7.5], "log10_prefactor": 18.8}, {"step": "SiOC(CH3)(CHC(CH3)(O))* + H* → SiHOC(CH3)(CHC(CH3)(O))*", "times": "2", "rev-vdW-DF2": [0.24, 0.63, 6.8, 7.9, 8.7], "r²SCAN+rVV10": [0.28, 0.79, 5.0, 6.5, 7.5], "optB88-vdW": [0.22, 0.66, 6.4, 7.6, 8.4], "RPBE": [0.41, 0.64, 6.7, 7.8, 8.6], "bonds_at_the_saddle": "Si–H 2.48 Å", "log10_prefactor": 13.4}, {"step": "SiHOC(CH3)(CHC(CH3)(O))* → acac* + SiH*", "times": "2", "rev-vdW-DF2": [-0.66, 0.06, 12.2, 12.3, 12.3], "r²SCAN+rVV10": [-0.78, 0.07, 12.0, 12.1, 12.2], "optB88-vdW": [-0.57, 0.07, 12.1, 12.2, 12.3], "RPBE": [-0.67, 0.07, 12.1, 12.2, 12.2], "bonds_at_the_saddle": "O–Si 2.32 Å", "log10_prefactor": 12.8}, {"step": "SiH* → Si* + H*", "times": "2", "rev-vdW-DF2": [-0.1, 0.12, 11.7, 11.8, 12.0], "r²SCAN+rVV10": [-0.2, 0.1, 11.9, 12.0, 12.1], "optB88-vdW": [-0.05, 0.16, 11.3, 11.5, 11.7], "RPBE": [-0.04, 0.22, 10.6, 10.9, 11.2], "bonds_at_the_saddle": "Si–H 1.96 Å", "log10_prefactor": 12.9}, {"step": "acac* + H* → Hacac*", "times": "2", "rev-vdW-DF2": [0.96, 1.28, 0.4, 2.7, 4.3], "r²SCAN+rVV10": [1.5, -1.9, 0.7, 2.6], "optB88-vdW": [1.02, 1.34, -0.3, 2.1, 3.8], "RPBE": [1.01, 1.38, -0.7, 1.8, 3.5], "bonds_at_the_saddle": "O–H 1.42 Å", "log10_prefactor": 13.9}, {"step": "Hacac* → Hacac(g)", "times": "2", "rev-vdW-DF2": [2.26, 2.26, -3.8, 0.3, 3.2], "r²SCAN+rVV10": [2.78, 2.78, -9.4, -4.3, -0.7], "optB88-vdW": [2.26, 2.26, -3.8, 0.3, 3.2], "RPBE": [0.52, 0.52, 13.0, 13.1, 13.1], "log10_prefactor": 20.2}, {"step": "2 H* → H2*", "rev-vdW-DF2": [0.8, 1.15, 1.7, 3.8, 5.2], "r²SCAN+rVV10": [1.01, 1.35, -0.4, 2.0, 3.7], "optB88-vdW": [0.84, 1.24, 0.8, 3.0, 4.6], "RPBE": [0.77, 1.17, 1.5, 3.6, 5.1], "bonds_at_the_saddle": "H–H 1.38 Å", "log10_prefactor": 13.9}, {"step": "H2* → H2(g)", "rev-vdW-DF2": [0.1, 0.1, 13.0, 13.1, 13.1], "r²SCAN+rVV10": [0.2, 0.2, 13.0, 13.1, 13.1], "optB88-vdW": [0.05, 0.05, 13.0, 13.1, 13.1], "RPBE": [-0.11, 0.0, 13.0, 13.1, 13.1], "log10_prefactor": 13.9}]}]}, "competing_reactions": {"fastest_steps_of_each_reactant_and_ligand": {"Ni(acac)2*": [{"step": "Ni(acac)2* → Ni(acac)* + acac*", "values": "as above"}, {"step": "Ni(acac)2* → Ni(CH3C(O)CHC(CH2)O)(acac)* + H*", "rev-vdW-DF2": [-0.51, 3.6, 5.3, 6.6], "r²SCAN+rVV10": [-0.7, 1.11, 3.1, 4.9, 6.2], "optB88-vdW": [-0.53, 1.02, 4.0, 5.7, 6.9], "RPBE": [-0.53, 1.03, 3.9, 5.6, 6.8], "bonds_at_the_saddle": "C–H 1.53 Å", "log10_prefactor": 14.6}, {"step": "Ni(acac)2* + H* → Ni(acac)* + Hacac*", "note": "Its top isn't a converged saddle, but is held where a learned potential's was.", "rev-vdW-DF2": [-0.47, 1.3, 3.3, 4.6], "r²SCAN+rVV10": [-0.65, 1.32, -0.7, 1.6, 3.2], "optB88-vdW": [-0.29, 1.22, 0.3, 2.5, 4.0], "RPBE": [0.55, 1.0, 3.0, 4.4], "log10_prefactor": 13.2}, {"step": "Ni(acac)2* → Ni(acac)2(g)", "rev-vdW-DF2": [3.76, 3.76, -20.8, -13.8, -9.0], "r²SCAN+rVV10": [4.14, 4.14, -24.8, -17.1, -11.8], "optB88-vdW": [3.74, 3.74, -20.6, -13.6, -8.8], "RPBE": [1.7, 1.7, 1.2, 4.3, 6.5], "log10_prefactor": 19.2}], "SiH3N(CH3)2*": [{"step": "SiH3N(CH3)2* → SiH2N(CH3)2* + H*", "values": "as above"}, {"step": "SiH3N(CH3)2* → N(CH3)2* + SiH3*", "rev-vdW-DF2": [-0.11, 0.44, 9.5, 10.3, 10.9], "r²SCAN+rVV10": [-0.1, 0.47, 9.2, 10.1, 10.7], "optB88-vdW": [-0.2, 0.35, 10.4, 11.1, 11.5], "RPBE": [-0.17, 0.31, 10.8, 11.4, 11.8], "bonds_at_the_saddle": "N–Si 3.06 Å", "log10_prefactor": 14.1}, {"step": "SiH3N(CH3)2* → SiH3N(CH3)2(g)", "rev-vdW-DF2": [1.71, 1.71, 1.1, 4.2, 6.4], "r²SCAN+rVV10": [2.05, 2.05, -2.5, 1.3, 3.9], "optB88-vdW": [1.55, 1.55, 2.8, 5.6, 7.6], "RPBE": [0.4, 0.4, 13.0, 13.1, 13.1], "log10_prefactor": 19.3}], "acac*": [{"step": "acac* → CH3C(O)CHC(CH2)O* + H*", "rev-vdW-DF2": [0.0, 1.08, 2.6, 4.3, 5.6], "r²SCAN+rVV10": [-0.13, 1.7, 3.6, 5.0], "optB88-vdW": [0.02, 1.17, 1.7, 3.6, 5.0], "RPBE": [0.07, 1.28, 0.4, 2.6, 4.1], "bonds_at_the_saddle": "C–H 1.65 Å", "log10_prefactor": 13.9}]}, "the_precursor_alone": {"about": "One dose and purge of the precursor on the clean face at 400 °C, in rev-vdW-DF2's simulation.", "gases_given_off_less_taken_up_per_nm2": {"H2(g)": 4.1, "Ni(acac)2(g)": -2.7, "C2H2(g)": 1.4, "CH2CCHCCH(g)": 0.88, "CH2CHCHCCH2(g)": 0.78}, "left_on_each_nm2": {"O*": 6.7, "SiOC(CH3)(CHC(CH3)(O))*": 1.9, "CH2CCHCCH*": 0.9, "Si*": 0.58, "Ni*": 0.58, "CH2CCHC*": 0.18}, "doubt": "For its gases to leave at 400 °C, the model's crowding has to weaken their binding: CH2CCHCCH's by at least 1.5 eV. On a real face they may stay, or react in another way.", "one_of_its_routes": "5 NiSi(s) + Ni(acac)2(g) → 3 Ni2Si(s) + 2 SiOC(CH3)(CHC(CH3)(O))*", "steps": [{"step": "Ni(acac)2(g) → Ni(acac)2*", "values": "as above"}, {"step": "Ni(acac)2* → Ni(acac)* + acac*", "values": "as above"}, {"step": "Ni(acac)* → Ni* + acac*", "values": "as above"}, {"step": "Ni* → Ni(s)", "values": "as above"}, {"step": "SiHOC(CH3)(CHC(CH3)(O))* → SiOC(CH3)(CHC(CH3)(O))* + H*", "times": "2", "values": "as above"}, {"step": "acac* + SiH* → SiHOC(CH3)(CHC(CH3)(O))*", "times": "2", "values": "as above"}, {"step": "2 NiSi(s) → Ni2Si(s) + Si*", "times": "3", "reaction_energy_eV": {"rev-vdW-DF2": 0.1, "r²SCAN+rVV10": 0.01, "optB88-vdW": 0.14, "RPBE": 0.05}}, {"step": "Ni(s) + Si* → NiSi(s)", "reaction_energy_eV": {"rev-vdW-DF2": -0.71, "r²SCAN+rVV10": -0.65, "optB88-vdW": -0.7, "RPBE": -0.67}}, {"step": "Si* + H* → SiH*", "times": "2", "values": "as above"}]}, "by_thermodynamics": {"about": "Each reactant's most favourable overall reaction by itself or with the film, whatever its rate, among the calculated solids and this network's gases, by rev-vdW-DF2's free energy at 300 °C.", "Ni(acac)2": {"reaction": "25 NiSi(s) + Ni(acac)2(g) → 13 Ni2Si(s) + 2 SiO2(s) + 10 SiC(s) + 7 H2(g)", "electronic energy, and free energy at 200, 300 and 400 °C with each gas at 1 bar, in eV": {"rev-vdW-DF2": [-10.33, -14.33, -14.87, -15.39], "r²SCAN+rVV10": [-12.26, -16.26, -16.8, -17.32], "optB88-vdW": [-11.49, -15.49, -16.03, -16.55], "RPBE": [-6.59, -10.59, -11.13, -11.65]}, "agreement": "The functionals agree on the sign at 300 °C, where they differ by up to 5.67 eV, or 39% of its mean size."}, "SiH3N(CH3)2": {"reaction": "7/2 NiSi(s) + SiH3N(CH3)2(g) → 7/4 Ni2Si(s) + 1/4 Si3N4(s) + 2 SiC(s) + 9/2 H2(g)", "electronic energy, and free energy at 200, 300 and 400 °C with each gas at 1 bar, in eV": {"rev-vdW-DF2": [-1.51, -3.78, -4.11, -4.44], "r²SCAN+rVV10": [-1.75, -4.02, -4.35, -4.69], "optB88-vdW": [-1.69, -3.96, -4.29, -4.62], "RPBE": [-0.45, -2.72, -3.05, -3.38]}, "agreement": "The functionals agree on the sign at 300 °C, where they differ by up to 1.30 eV, or 33% of its mean size."}}, "decomposition_in_the_gas": {"method": "Single points in Gaussian bases in our DFT code, on PBE0-D3(BJ) structures, for the single steps that a search with the learned potential OrbMol-v2 found likeliest. Saddles have transition-state theory's rates, and bonds that break without one a ceiling, from rejoining at every collision. The rates are for 10 Pa of the vapour in 100 Pa of N2, and are forward ones alone, so less is lost where the products rejoin. Surfaces, chains and routes of several steps aren't counted, and can be far faster. Against 5 measured rates of silanes' and aluminium alkyls' eliminations at high pressure, the rates were off by a mean factor of 18.1 in ωB97M-V, 19.8 in PBE0-D3(BJ) and 86.0 in r²SCAN-D4. As free-energy barriers, in ωB97M-V, 8 differences between them of over 0.2 eV (0.68 on average) were 29% off, and 100% had the right sign. So ωB97M-V missed our pass mark (tenfold, with differences under 50% off and 85% right in sign). No transition metal's rate was checked, nor the slowing at low pressure. These rates aren't in the simulation.", "Ni(acac)2": {"fastest_at_400_°C": "Ni(acac)2 → Ni(acac)(CH3) + CH3C(O)CHCO", "doubts": ["Some of these results are doubtful; see the notes after them."], "log10 of a ceiling on the calculated channels' forward rate per second at 200, 300 and 400 °C": {"ωB97M-V": [-10.2, -6.0, -3.0], "PBE0-D3(BJ)": [-9.4, -5.3, -2.4], "r²SCAN-D4": [-10.0, -4.3, -0.3], "ωB97M(2)": [-12.4, -6.2, -1.9], "CCSD(T)": [-10.5, -4.7, -0.6]}, "notes_on_the_results": {"doubts": ["The fastest channel, Ni(acac)2 → Ni(acac)(CH3) + CH3C(O)CHCO, needs a change of spin, so its real rate may be lower by many powers of ten.", "ωB97M-V's barrier of Ni(acac)2 → Ni(acac)(CH3) + CH3C(O)CHCO is 31 kJ/mol above CCSD(T)'s 192 (both electronic), so the main value is unsure."]}}, "SiH3N(CH3)2": {"fastest_at_400_°C": "SiH3N(CH3)2 → SiHN(CH3)2 + H2", "log10 of the calculated channels' forward rate per second at 200, 300 and 400 °C": {"ωB97M-V": [-14.8, -9.8, -6.3], "PBE0-D3(BJ)": [-13.4, -8.7, -5.3], "r²SCAN-D4": [-12.9, -8.3, -4.9], "ωB97M(2)": [-15.8, -10.6, -7.0], "CCSD(T)": [-15.0, -10.0, -6.5]}}}}, "simulated_growth": {"about": "Simulated every 25 °C. Growth is the metal's atoms a nm² in the last cycle, and counts from 0.15. It's unlimited, as in chemical vapour deposition, if it's over 30 or if a dose of the precursor by itself still deposits over a quarter as much after 200 to 1,900 s of it, on the shared steps, which lack any traps or routes that this cycle's add. That deposit may then still be changing, by tenfold or more. What one reactant deposits otherwise is named at about that share, and etching is a net loss of the metal. Such rates assume an endless supply of gas. Self-limited growth needn't be saturated, since the cycle may clear the residues that stop a reactant by itself. A window is where growth is self-limited, the metal's share of the deposit is within 9 at.% of the film's, the precursor doesn't go on depositing with its residues, and no foreign solid is named. One is named only if it's favoured at the end of every dose (in unlimited growth, of the precursor's), among the elements and the incomplete set of compounds, nearly all binary, that were calculated. The face also has to hold over one atom a nm² of each of its foreign elements, even if only in whole ligands, so a solid may be favoured within a window too. Of several, the one that gains most for each of its atoms is named, though another may be more stable. Wherever growth passed those tests as self-limited, up to five cycles were also run with the precursor's dose 100 times as long, and likewise with that of any co-reactant with Al or Zn. The precursor's part of a deposit is its metal, and that co-reactant's is all the rest. Unless that part was then under 4.5 atoms a nm², or under 7.5 times the usual growth, whole runs followed with the dose 10 and 100 times as long, and one that swings gives its mean. A rise from one length to the next is steep if each usual dose's length adds over 0.15 atoms a nm², and over a quarter of the usual growth. Growth doesn't count as self-limited where that part passes 45 atoms a nm² (80 for the precursor on a metal, with a co-reactant of Si or B, or with one of Al or Zn where the precursor alone deposits under 0.15) with or after a steep rise, even if it then levels off. Where the hundredfold dose gave under 45, but over 13.5 and over 22.5 times the usual growth, a dose 1,000 times as long was run too, which counts only if its own rise is steep. All those runs start from the clean face, which a longer dose can poison sooner, so a rise can be missed. The amounts are given up to 400 °C, and not for the further runs. All four functionals put every checked deposition from a halide, a carbonyl or RuO4 too far uphill, by about half of its enthalpy's mean size, so a lack of growth, or etching, may be false even where they agree.", "doubt": "As the precursor lands, a ligand already lets go of much of its hold on the metal, so its binding includes that, and its first barriers aren't those of the whole molecule. Whether a search finds such a form is partly chance, and can make similar precursors' binding differ by over 2 eV. The precursor's carbon has no sink in the model's main runs, so any that stays shuts the face, and limits the growth by assumption. A lack of deposition by the precursor alone, or a window's upper end, is therefore no sign that it's stable. In the other limit, if its carbon can also become graphite with no barrier, which may be too easy, the precursor alone still stops up to 650 °C in rev-vdW-DF2. Other residues, or fragments that don't reach bare C, can still shut the face, so that is no sign of stability either. Near or below the simulated amounts of O*, DFT's layers rebuild the face or react, so their saturation is unsure, and a real face may go on reacting.", "rev-vdW-DF2": {"outcomes": {"50 to 100 °C": "no growth of NiSi, with solid SiO2 favoured", "125 to 300 °C": "no growth of NiSi, with solid C favoured", "325 to 650 °C": "no growth of NiSi, with solid SiO2 favoured"}, "°C": [100, 150, 200, 250, 300, 350, 400], "Ni in a cycle": [0, 0, 0, 0, 0, 0, 0], "Si in a cycle": [0, 0, 0, 0, 0, 0, 0], "Ni from the precursor alone, with no sink for its carbon": [0, 0, 0, 0, 0, 0, 0], "Ni from the precursor alone, if its residues can form solids, and its carbon graphite, with no barrier": [0, 0, 0, 0, 0, 0, 0], "C left in broken ligands by its first dose": [23, 23, 23, 21, 21, 20], "at_400_°C_where_the_cycles_give_no_growth": {"left_on_each_nm2": {"Si*": 15, "O*": 10}, "most_limiting_step": "None was found within a few cycles, but making CH3NCH2* → CH3NCH* + H* ten times faster both ways helps later. Over the last 20 of 200 more cycles the mean growth is 4.8e-06 with that haste, and 1.3e-06 without. No other step was followed so long."}}, "r²SCAN+rVV10": {"outcomes": {"50 to 75 °C": "no growth of NiSi", "100 °C": "no growth of NiSi, with solid SiO2 favoured", "125 °C": "no growth of NiSi, with solid SiC favoured", "150 to 250 °C": "no growth of NiSi, with solid C favoured", "275 °C": "no growth of NiSi, with solid SiC favoured", "300 to 350 °C": "no growth of NiSi, with solid C favoured", "375 to 650 °C": "no growth of NiSi, with solid SiO2 favoured"}, "°C": [100, 150, 200, 250, 300, 350, 400], "Ni in a cycle": [0, 0, 0, 0, 0, 0, 0], "Si in a cycle": [0, 0, 0, 0, 0, 0, 0], "Ni from the precursor alone, with no sink for its carbon": [0, 0, 0, 0, 0, 0, 0.0095], "Ni from the precursor alone, if its residues can form solids, and its carbon graphite, with no barrier": [0, 0, 0, 0, 0, 0, 0], "still_changing_in_the_last_cycle": "375 °C", "C left in broken ligands by its first dose": [23, 23, 23, 22, 21, 20], "at_400_°C_where_the_cycles_give_no_growth": {"left_on_each_nm2": {"O*": 10}, "most_limiting_step": "C* + O* → CO*, in the dose and purge of SiH3N(CH3)2. Its barrier on the bare face is 2.30 eV. Made ten times faster both ways, it raises the growth a few cycles later from 0.00013 to 0.0002, the most of 2 tried that pile up no residue. Over the last 20 of 200 more cycles the mean growth is 0.0043 with that haste, and 4.7e-06 without."}}, "optB88-vdW": {"outcomes": {"50 °C": "self-limited growth, off the film's composition", "75 to 125 °C": "no growth of NiSi, with solid SiO2 favoured", "150 to 250 °C": "no growth of NiSi, with solid C favoured", "275 to 650 °C": "no growth of NiSi, with solid SiO2 favoured"}, "°C": [100, 150, 200, 250, 300, 350, 400], "Ni in a cycle": [0, 0, 0, 0, 0, 0, 0], "Si in a cycle": [0, 0, 0.009, 0, 0, 0, 0], "Ni from the precursor alone, with no sink for its carbon": [0, 0, 0, 0, 0, 0, 0], "Ni from the precursor alone, if its residues can form solids, and its carbon graphite, with no barrier": [0, 0, 0, 0, 0, 0, 0], "still_changing_in_the_last_cycle": "75 and 225 °C", "C left in broken ligands by its first dose": [23, 23, 20, 20, 18, 11]}, "RPBE": {"outcomes": {"50 to 650 °C": "no growth of NiSi, with solid SiO2 favoured"}, "°C": [100, 150, 200, 250, 300, 350, 400], "Ni in a cycle": [0, 0.006, 0, 0, 0, 0, 0], "Si in a cycle": [0.048, 0.012, 0, 0, 0, 0, 0], "Ni from the precursor alone, with no sink for its carbon": [0, 0.0073, 0, 0, 0, 0, 0], "Ni from the precursor alone, if its residues can form solids, and its carbon graphite, with no barrier": [0, 0.0073, 0, 0, 0, 0, 0], "still_changing_in_the_last_cycle": "100 to 175 and 350 to 400 °C", "C left in broken ligands by its first dose": [12, 18, 0], "at_400_°C_where_the_cycles_give_no_growth": {"left_on_each_nm2": {"Si*": 14, "O*": 9.3}, "most_limiting_step": "The face is still slowly filling with O, of which the doses remove less than they bring."}}, "rev-vdW-DF2, if every adsorbate crowds every other": {"50 °C": "no growth of NiSi", "75 °C": "self-limited growth, off the film's composition, with solid Si3N4 favoured", "100 to 125 °C": "self-limited growth, off the film's composition", "150 to 175 °C": "no growth of NiSi", "200 to 650 °C": "no growth of NiSi, with solid SiO2 favoured"}}, "one_simulated_cycle": {"about": "Cycle 100 of rev-vdW-DF2's simulation at 400 °C, on each nm². Only the largest amounts are given.", "doses": [{"dose": "Ni(acac)2", "gases_given_off_less_taken_up": {}, "left_after_its_purge": {"Si*": 15, "O*": 10}, "change_in_solids": {}}, {"dose": "SiH3N(CH3)2", "gases_given_off_less_taken_up": {}, "left_after_its_purge": {"Si*": 15, "O*": 10}, "change_in_solids": {}}]}, "simulated_window_up_to_400_°C": {"rev-vdW-DF2": "none", "r²SCAN+rVV10": "none", "optB88-vdW": "none", "RPBE": "none", "agreement": "No functional has one.", "rev-vdW-DF2, if every adsorbate crowds every other": "none", "self-limited growth, without the window's other conditions": {"rev-vdW-DF2": "none", "r²SCAN+rVV10": "none", "optB88-vdW": "50 °C", "RPBE": "none"}}}